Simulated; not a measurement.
{"formula": "ZrCrAl", "space_group": "Imma", "property": "plasma frequency and Fermi velocity", "method": {"name": "r²SCAN", "program": "The DFT code and BoltzTraP2 26.3.1", "known_error": "In our tests on 28 metals, its plasma frequencies missed the measured ones by 13% in the median and were mostly too high, most of all in the magnets Fe and FeSn, at 1.7 and 2.6 times the measured."}, "notes": ["BoltzTraP2 interpolated the bands from 1116 irreducible k-points. The sums over the Fermi surface are at 300 K, without spin–orbit coupling. The plasma frequency is Drude's, unscreened. All electrons are taken to have one mean free path λ, which isn't calculated. Correlations that make electrons heavier are left out.", "These are the figures of the magnetic order that is given, and can change much with that order.", "The remaining notes are on the crystal's structure and ground state.", "r²SCAN puts the magnetic metals Cr, Fe and Co too low in energy beside many of their compounds, so one that has been made can seem unstable, most of all where that element is among its competing phases.", "r²SCAN can give a metal moments that are too large, or that the real one lacks, and can choose the wrong order.", "r²SCAN's large moments on Cr made several metals' volumes over 5% too large in our tests."], "caution": "The crystal's structure or ground state is in some doubt; see the notes after the results.", "values": {"plasma_frequency_eV": 2.0, "rms_fermi_velocity_1e5_m_per_s": 2.23, "resistivity_times_mean_free_path_1e-16_ohm_m2": 29.5, "lowest_plasma_frequency_eV": 1.73, "highest_plasma_frequency_eV": 2.4, "resistivity_times_mean_free_path_along_best_axis_1e-16_ohm_m2": 21.5, "resistivity_times_mean_free_path_along_worst_axis_1e-16_ohm_m2": 39.5, "spin_polarisation_of_current_percent": -5}, "structure": {"cell": {"a": 5.238, "b": 5.416, "c": 7.467}, "sites": [["Zr", "4e", 0, 0.25, 0.6245], ["Cr", "4c", 0.25, 0.25, 0.25], ["Al", "4a", 0, 0, 0]], "relaxed_in": "r²SCAN", "starting_structure": "a guess, made by putting other elements into a known structure and scaling its cell"}, "ground_state": {"method": "r²SCAN", "program": "dft", "energy_above_hull_meV_per_atom": 60, "magnetic_order": "ferrimagnetic"}, "notes_on_the_results": {"notes": ["The plasma frequency is 2.40 eV along b, 1.81 along c and 1.73 along a, with a root mean square of 2.00.", "The resistivity times λ is 21.5 × 10⁻¹⁶ Ω m² along b, 33.7 along c and 39.5 along a, with a harmonic mean of 29.5.", "The mean plasma frequency is 1.38 eV for the majority spin and 1.45 eV for the minority spin, which add in squares. In these sums the two spins have 0.34 and 0.21 states per eV and atom, with root-mean-square velocities of 1.95 and 2.62 × 10⁵ m/s. With one relaxation time, the current's spin polarisation is 5%, in favour of the minority spin.", "The remaining notes are on the crystal's structure and ground state.", "In its magnetic order, a distortion shifts atoms by up to 0.05 Å, which is averaged out in the structure that is given."]}, "run_times": {"this_property": ["r²SCAN single point with band energies, 8 runs (12 atoms, 420 k-points, spin-polarised): from 26 s (bands at 175 k-points) to 48 s (bands at 320 k-points) on 16 vCPUs (AMD EPYC), summing to 4.9 min.", "BoltzTraP2, band interpolation and Boltzmann transport, 4 runs (12 atoms): from 3 s (13 bands, 72 irreducible k-points) to 9 s (14 bands, 1,116 irreducible k-points) on 4 vCPUs (AMD EPYC), summing to 21 s.", "Together these used 80 vCPU-minutes."]}}